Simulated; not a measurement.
{"formula": "BaAuGa2", "space_group": "R-3m", "property": "optical response and colour of a metal", "method": {"name": "r²SCAN", "program": "dft", "known_error": "In our tests on 21 metals, its reflectance near 633 nm missed the measured one by 4 percentage points in the median, but by 19 to 28 in copper, TiN and AuAl₂, and in an earlier test by 38 in VN."}, "notes": ["The spectrum is that of independent particles, without local fields or spin–orbit coupling. The free electrons' damping isn't calculated, but taken as 0.1 eV. The transitions between bands are smeared by 0.1 eV, and their lifetimes, which would smooth peaks and dips, are left out.", "r²SCAN puts the filled d bands of Au too high, so any transitions from them begin too low, in a true metal by some tenths of an eV.", "The lowest plasmon is taken as the first energy at which ε₁ rises through zero with an ε₂ under 2, or under 5 if that zero is sharp. The strongest peak of energy loss can lie far higher. Over 8 eV ε₁ often grazes zero, so the plasmon can be many eV wide, and another zero could have counted. Its energy hasn't been tested against measurement."], "values": {"unscreened_plasma_energy_of_free_electrons_eV": 4.59, "least_unscreened_plasma_energy_over_polarisations_eV": 3.09, "polarisation_of_plasmon_and_onset": "across c", "lowest_plasmon_eV": 11.02, "interband_onset_eV": null, "reflectance_percent": {"450 nm": 37, "550 nm": 47, "633 nm": 50, "650 nm": 50}, "permittivity_at_633_nm": {"ε1": -4.1, "ε2": 8.2}, "dip_in_reflectance": {"wavelength_nm": 480, "reflectance_percent": 36}, "interband_ε2": {"0.5 eV": 50, "0.75 eV": 36, "1 eV": 24, "1.25 eV": 18, "1.5 eV": 12, "2 eV": 7.8, "3 eV": 8.5, "5 eV": 7.2}, "plasmonic_quality_−ε1/ε2_at_633_nm": 0.5, "colour_CIELAB": {"L*": 74, "a*": 2, "b*": 10, "C*": 10}, "sunlight_absorbed_by_an_opaque_piece_percent": 45, "daylight_through_a_10_nm_film_percent": 46, "width_of_hyperbolic_range_eV": 0.0, "absorption_of_a_small_sphere_in_water_um2_per_um3": {"400 to 700 nm": 21, "700 to 1350 nm": 8.5}, "mean_interband_ε2_from_800_to_2500_nm": 27}, "structure": {"cell": {"a": 4.412, "c": 18.17}, "sites": [["Ba", "3a", 0, 0, 0], ["Au", "3b", 0, 0, 0.5], ["Ga", "6c", 0, 0, 0.2072]], "relaxed_in": "r²SCAN", "starting_structure": "a calculated one from the Alexandria database"}, "ground_state": {"method": "r²SCAN", "program": "dft", "energy_above_hull_meV_per_atom": 98, "magnetic_order": "none"}, "notes_on_the_results": {"notes": ["A reflectance is a flat surface's at normal incidence, and the colour is that of its mirror reflection in daylight. They and ε are means over polarisations. The film is free-standing, and the sunlight is AM1.5G. The sphere is far smaller than the wavelength, and a value for a range is a mean over photon energy. The dip is the lowest clear local minimum from 390 to 750 nm, and its place is only rough.", "The crystal is so anisotropic that the film is calculated from the whole tensor of ε, and not from its mean. The film's value is the daylight that passes through flat grains which are much wider than the wavelength, averaged over all their orientations, for unpolarised light that falls face on. A single crystal 10 nm thick would pass 38 to 53%, depending on its orientation. A film whose grains are far smaller than its thickness would pass 46%, by Bruggeman's effective medium. We haven't tested either model of the grains against a measured film, and grains of a size between them can give a value outside both.", "The free electrons' plasma energy is 4.59 eV (5.2 across c and 3.1 along c). The plasmon is given for light polarised across c, where the crystal conducts best. That polarisation's ε₁ first rises through zero at 2.60 eV, but with an ε₂ of 8.0 that is too damped to count as a plasmon. The lowest zero that is sharp, or has little loss, is the plasmon at 11.02 eV.", "Up to 8 eV, the mean ε₂ of the transitions between bands has a local peak of 11 at 3.4 eV. For light polarised across c, the ε₂ of the transitions between bands is already over 1 at 0.3 eV, the lowest energy that is looked at, so no onset is given. A clear window, in which it stays under 1 just above the plasmon, is looked for only where the plasmon lies under 5 eV.", "At 633 nm, by axis, ε is −8.9 + 11i across c and 5.4 + 3.0i along c. Depending on the polarisation, it reflects 65% across c and 20% along c, a contrast of 45 points.", "Between 0.5 and 5 eV, a small sphere of it in water absorbs with its most prominent peak at 2.43 eV, where its cross-section for each volume is 27 μm² per μm³ and ε is −2.6 + 6.8i for the polarisation that absorbs most. By 5 eV that cross-section has risen further, to 83. The sphere's plasmon needs ε₁ near −3.5 and a small ε₂.", "From 3.34 eV to 4.73 eV, ε₁ is negative for one polarisation and positive for another, and that is the widest of several such stretches. But to count as hyperbolic it has to be larger in size than ε₂ in both, and no such range is 0.05 eV wide. Within that stretch it comes nearest at 3.68 eV, where ε is −4.0 + 9.1i across c and 7.9 + 9.2i along c."]}, "run_times": {"this_property": ["r²SCAN single point with independent-particle optics (4 atoms, 675 k-points, 62 bands, k·p interpolation between the k-points): 50 s on 4 vCPUs (Intel Xeon)."]}}